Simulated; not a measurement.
{"formula": "Sr5(PO4)3Br", "space_group": "P6_3/m", "property": "large polarons", "method": {"name": "r²SCAN, by Fröhlich's model and Feynman's solution of it, from the band masses, the Born charges and the vibrations at Γ", "program": "dft", "known_error": "In our tests on six simple semiconductors and halides, the electrons' coupling lay within 20% of the value that follows from measurements in five (listed by Devreese, arXiv:cond-mat/0004497) and was half of it in CuCl (whose measured phonon we took from memory), and holes, edges of d or f bands and compounds of Pb, Bi or Po weren't tested."}, "notes": ["Spin–orbit coupling is left out. Where an edge is made of the levels of Br, other than s levels, it can change that carrier's mass severalfold, and the other values change with the mass.", "Masses are in electron masses, at the polar phonons' energy from each band edge, and α is the Fröhlich coupling. The model leaves out short-range forces, which can trap a carrier whatever its α.", "The remaining notes are on the crystal's structure and ground state.", "The gap in r²SCAN is typically 20 to 30% too narrow, by our tests."], "values": {"electron_frohlich_coupling": 3.06, "electron_polaron_binding_meV": 139, "electron_polaron_mass_m_e": 0.87, "hole_frohlich_coupling": null, "hole_polaron_binding_meV": null, "hole_polaron_mass_m_e": null, "mean_longitudinal_polar_phonon_meV": 44}, "structure": {"cell": {"a": 9.993, "c": 7.205}, "sites": [["Sr", "4f", "1/3", "2/3", 0.0019], ["Sr", "6h", 0.0066, 0.2633, 0.25], ["P", "6h", 0.4098, 0.3724, 0.25], ["O", "6h", 0.1394, 0.6564, 0.25], ["O", "6h", 0.5354, 0.1244, 0.25], ["O", "12i", 0.0909, 0.3595, 0.5762], ["Br", "2b", 0, 0, 0]], "relaxed_in": "r²SCAN", "starting_structure": "a measured one from the Crystallography Open Database"}, "ground_state": {"method": "r²SCAN", "program": "dft", "energy_above_hull_meV_per_atom": 0, "magnetic_order": "none"}, "notes_on_the_results": {"notes": ["ε∞ is 2.88 and ε₀ is 9.82, and 1/ε∞ − 1/ε₀, as a mean over directions, is 0.244. The longitudinal polar modes that screen most lie between 22 and 136 meV. One mean stands for them only roughly.", "Electrons, at Γ: the conductivity mass is 0.45, and α uses ⟨√m⟩² = 0.45. Summed over the polar modes, α is 3.06, and with a mean phonon of 44 meV the length √(ħ/2mω) is 14.0 Å. The polaron is bound by 139 meV, and its mass is 0.87.", "Holes, at M: the conductivity mass is 4.6, and α uses ⟨√m⟩² = 5.5. Summed over the polar modes, α is 10.87, and with a mean phonon of 43 meV the length √(ħ/2mω) is 4.0 Å. The polaron is bound by 667 meV, and its mass is 1500. With the band's anisotropy, the coupling adds to the polaron's mass, to first order, as α = 14.31 would in a round band. By direction and band, the masses run from about 2.3 to 52 or more, so one mass stands for them only roughly. The polaron's binding and mass are unsure, since so strongly coupled a carrier may well trap itself and hop, which a large polaron's model doesn't describe. None of these numbers for the holes counts as a value, since in some directions their band turns back short of the energy at which its mass is fitted, so that the fitted masses jump from one direction to the next.", "Each band within 0.12 eV of an edge is calculated out to 0.4 Å⁻¹ from it, and interpolated smoothly between the calculated directions. The conductivity mass is from the carriers' mean squared speed in those bands, by Boltzmann's weights. Their kT is set to two fifths of the phonons' energy, so that a parabolic band's current would be carried at that energy.", "For the coupling and the range of masses, a band is taken as a parabola in each direction, which understates α and the polaron's mass where it flattens further out. Where it doesn't reach the phonons' energy, the parabola is fitted where it comes nearest to that, and is rough. In the coupling, a split-off band counts by its Boltzmann factor at 300 K, or is left out if it's over 0.04 eV away and flat in some direction. A polaron's mass is the conductivity mass times the factor that Feynman's whole solution gives for the ellipsoid that best fits its band."]}, "run_times": {"this_property": ["r²SCAN DFPT Γ-point phonons, permittivity and Born charges with their ground state (42 atoms, 36 k-points, further k-points of its own for the field's response): 3.0 min on 16 vCPUs (AMD EPYC).", "r²SCAN single point with band energies, 2 runs (42 atoms, 36 k-points): 25 s (bands at 49 k-points) and 40 s (bands at 91 k-points) on 16 vCPUs (AMD EPYC).", "Together these used 65 vCPU-minutes."]}}